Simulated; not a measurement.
{"fragment": "H", "formula": "H", "covered_by": "C2H5*, 4 in the cell, or 3.9 a nm²", "face": "Ru(0001)", "about": "Part of a network of reactions for the thermal atomic layer deposition of Ru on itself. The slab was cut from the crystal at rev-vdW-DF2's lattice (a = 2.711, c = 4.276 Å), and is 6.4 Å thick, with its lowest 50% of atoms held. In rev-vdW-DF2's tests of this slab with Cl, CO and an adatom, a finer k-mesh than the energies' moved an energy of adsorption by up to 0.01 eV (0.5%), a wider cell (where the site was the same) by 0.01 eV (0.6%), and more held layers by 0.07 eV (3.3%), where the percentages are of those energies' mean size.", "method": "Plane-wave PAW DFT in our DFT code. rev-vdW-DF2 made the structures and vibrations, from starts that learned potentials proposed, and r²SCAN+rVV10, optB88-vdW and RPBE are single points on those structures. optB88-vdW is close kin to rev-vdW-DF2, so their agreement shows little. RPBE has no dispersion, so it binds large fragments too weakly, to the slab and to each other. A star marks what is adsorbed. Energies are electronic, with no zero-point energy unless they say so. PET-MAD ran with D3 dispersion. The slab is Ru64, with its lowest 32 atoms held, in a cell of 1.02 nm² by 22.5 Å, with a dipole correction. Its k-mesh is 2×2 shifted for structures and 3×3 shifted for energies, which are extrapolated from a Gaussian smearing of 0.2 eV. Each energy had a search for lower electronic states. rev-vdW-DF2's also tested for a magnet, and the other methods have spin only where it found one. In a bond or a structure the slab's atoms are marked (s) and the layer's (l), and z is from the slab's highest atom under the layer alone. Atoms count as bonded within 1.22 times the sum of their covalent radii plus 0.1 Å, and hollows of different stacking aren't told apart. Wavenumbers are with the slab held still, so by the reduced mass the stretch of a bond to one of its atoms is too low, by up to about half where that atom is much the lighter. The layer is held still too, so the stretch of a heavy atom's bond to one of its light atoms can be several times too low. The layer's copies are spectators, and whatever the equation names is added to them. Every structure has that same count, which stay whole on the slab but are arranged anew, and its energy is taken against the layer alone, as its own search arranged it, which needn't be the lowest way. What is added can squeeze the spectators into the rest of a small cell, which can cost more than on a wide face at this coverage. Only a metal atom that is added, bare or in a complex, may bond to spectators, and not if one of its ligands is their like. Any other bond to one counts as another species, and so as another step. Whether such a layer would form, or last at a process's temperature, isn't tested here.", "the_layer_alone_in_rev-vdW-DF2": {"copies_by_their_bonds": {"C to 3 Ru; H to 1 Ru (×2)": 3, "C to 2 Ru; H to 1 Ru": 1}}, "known_errors": ["Against 9 binding energies of H, O and small molecules on Ru, Rh and Ir, derived from measurements, the mean absolute error was 0.33 eV (29% of the mean size) in rev-vdW-DF2, 0.49 (43%) in r²SCAN+rVV10, 0.33 (29%) in optB88-vdW and 0.29 (25%) in RPBE. In rev-vdW-DF2, all of them were too strong. RPBE's error is mostly that of NH₃ and two alkanes, which it binds too weakly or not at all. In rev-vdW-DF2, 7 differences between them of over 0.2 eV (0.61 on average) were 25% off, and 100% had the right sign. So rev-vdW-DF2 missed our pass mark (0.2 eV and 25%, with differences under 50% off and 85% right in sign). Trends between faces are barely tested. No measured case had a halogen, a precursor or a large ligand, or was on Mo or a compound.", "That check is of clean faces. Among spectators only two values were checked, water's binding among O on Ru and CO's barrier to burning among O on Rh (with 0.44 of a layer, against the measured 0.5), and the mean absolute error was 0.18 eV (20% of the mean size) in rev-vdW-DF2, 0.33 (37%) in r²SCAN+rVV10, 0.18 (21%) in optB88-vdW and 0.27 (30%) in RPBE. These are too few for a pass.", "A lower arrangement may exist. A fragment that is no step's reactant has seldom had such a start.", "Of 161 random states and tops on covered faces, a search twice as long from another seed found one lower by over 0.1 eV for 29 (18%), by 1.12 eV at most, and only a higher one for 25. It found one for 1 of the 2 that had none.", "In 14 random cases with no spin in the narrower cells, VASP's r²SCAN+rVV10 gave the saddles' heights over their two ends within 0.008 eV of this program's on average (1.0% of their mean size), and 0.04 eV at worst."], "search": "The learned potential PET-MAD relaxed 72 starts, and then 32 changes to the lowest. Some were set aside, as a spectator broke up (5 starts). Another learned potential relaxed the lowest again. DFT relaxed 5 of the proposed structures.", "reaction": "0.5 H2(g) → H*", "its_energy_eV": {"covered": {"rev-vdW-DF2": -0.48, "r²SCAN+rVV10": -0.58, "optB88-vdW": -0.43, "RPBE": -0.41, "range": "0.17 eV, 36% of their mean size (0.15 eV without RPBE)", "signs": "agree"}, "clean": {"rev-vdW-DF2": -0.62, "r²SCAN+rVV10": -0.73, "optB88-vdW": -0.56, "RPBE": -0.47}}, "rise_from_the_clean_face_eV": {"rev-vdW-DF2": 0.14, "r²SCAN+rVV10": 0.15, "optB88-vdW": 0.12, "RPBE": 0.06, "range": "0.09 eV, 77% of their mean size (0.03 eV without RPBE)", "signs": "agree"}, "in_rev-vdW-DF2": {"bonded": "H to 3 Ru", "bonded_on_the_clean_face": "H to 3 Ru", "bonds_to_the_slab_Å": {"H1–Ru(s)": [1.88, 1.91, 1.92]}, "bader_charge_e": -0.26, "work_function_eV": {"the_layer_alone": 3.75, "with_it": 3.76}, "wavenumbers_cm-1": "660 750 1114", "to_the_nearest_spectators_Å": ["H1–C(l) 2.90", "H1–H(l) 3.43", "H1–H(l) 3.55"], "structure_Å": "H1 0.00 0.00 1.05; Ru(s) -1.31 -0.77 -0.05; Ru(s) 1.37 -0.75 -0.06; Ru(s) 0.08 1.62 0.06; C(l) 0.60 2.71 1.88; H(l) -3.09 1.25 1.84; H(l) -0.36 -3.44 1.85"}, "run_times": ["a search for a fragment's layers with the learned potential PET-MAD (141 atoms): 2,943 s on 16 vCPUs (AMD EPYC).", "anneals by molecular dynamics, and relaxations with a learned potential, and not DFT (92 atoms): 101 s on one shared H100.", "relaxations with a learned potential, and not DFT, 2 runs (92 to 93 atoms): 2 to 3 s each on one shared H100.", "rev-vdW-DF2 relaxation of a slab in our DFT code, 9 runs (92 to 93 atoms): 70 to 626 s each on 16 vCPUs (AMD EPYC, Intel Xeon).", "rev-vdW-DF2 single point on a slab in our DFT code, with a search for lower electronic states, 4 runs (92 to 93 atoms): 20 to 336 s each on 16 vCPUs (AMD EPYC).", "a search for a fragment's poses with the learned potential PET-MAD (65 atoms): 41 s on 16 vCPUs (AMD EPYC).", "a search for a fragment's poses among spectators with the learned potential PET-MAD (93 atoms): 593 s on 16 vCPUs (Intel Xeon).", "r²SCAN+rVV10 single point on a slab in our DFT code, with a search for lower electronic states, 2 runs (92 to 93 atoms): 129 to 337 s each on 16 vCPUs (AMD EPYC, Intel Xeon).", "optB88-vdW single point on a slab in our DFT code, with a search for lower electronic states, 2 runs (92 to 93 atoms): 54 to 61 s each on 16 vCPUs (AMD EPYC).", "RPBE single point on a slab in our DFT code, with a search for lower electronic states, 2 runs (92 to 93 atoms): 35 to 40 s each on 16 vCPUs (AMD EPYC).", "rev-vdW-DF2 force constants of an adsorbate by finite differences in our DFT code (93 atoms): 83 s on 16 vCPUs (AMD EPYC)."]}